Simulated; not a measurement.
{"formula": "Ca3CdN", "space_group": "Pm-3m", "property": "relaxed structure and formation energy", "method": {"name": "r²SCAN", "program": "dft", "known_error": "On compounds other than oxides and halides in our tests, it missed measured formation enthalpies by 0.06 eV per atom and volumes by 1.6% on average. Its competing phases and elements may have used any of our builds. Put on one zero, their energies agreed within 0.13 meV per atom in nine of ten, but about one magnetic run in fifty ended in another state."}, "notes": ["A learned potential took the relaxation's first steps, and DFT finished it. No distortion of lower symmetry was looked for, except any that an order of spins or orbitals brings, so the crystal may be unstable against one.", "The hull is built from a list of measured and predicted phases of these elements, in the same method. Most of those were relaxed by a learned potential and then loosely by DFT, which in a few left the potential's cell as it was.", "The formation energy is relative to fcc Ca, hcp Cd and N₂ molecules.", "Our list of phases has no other structure of this formula, so none was compared.", "Its gap is called direct or indirect in the zone of the magnetic cell, which is twice as large as the crystal's primitive cell and folds its bands.", "r²SCAN can choose the wrong magnetic order, or give one to a crystal that really has none."], "caution": "Some of these results are doubtful; see the notes after them.", "values": {"formation_energy_eV_per_atom": -0.685, "energy_above_hull_meV_per_atom": 7, "cohesive_energy_eV_per_atom": 3.11, "band_gap_eV": 0.42, "gap_is_direct": false, "least_direct_gap_eV": 0.53, "density_g_per_cm3": 3.43, "volume_Å3_per_atom": 23.86, "magnetic_order": "antiferromagnetic", "kind_of_order_is_decided_in_this_method": true, "net_moment_μB_per_formula_unit": 0.0, "dimensions_of_bonding": 3, "is_polar": false, "nearest_neighbours_Å": {"Ca–N": 2.46, "Ca–Cd": 3.48}, "neighbours": {"Ca": "2 N at 2.46 Å (180° apart), 8 Ca at 3.48 Å and 4 Cd at 3.48 Å", "Cd": "12 Ca at 3.48 Å [cuboctahedron]", "N": "6 Ca at 2.46 Å [NCa₆ octahedron]"}, "lowest_mixture_of_other_formulas": [{"formula": "Ca4Cd2N", "space_group": "I4_1/amd", "share_of_atoms": 0.7, "formation_energy_eV_per_atom": -0.604, "structure_is_by_analogy": true}, {"formula": "Ca2N", "space_group": "R-3m", "share_of_atoms": 0.3, "formation_energy_eV_per_atom": -0.897, "structure_is_from": "the Materials Project"}], "energy_above_that_mixture_meV_per_atom": 7}, "structure": {"cell": {"a": 4.923}, "sites": [["Ca", "3c", 0, 0.5, 0.5], ["Cd", "1a", 0, 0, 0], ["N", "1b", 0.5, 0.5, 0.5]], "relaxed_in": "r²SCAN", "before_relaxation": {"source": "a calculated one from the Alexandria database", "space_group": "Pm-3m", "cell": {"a": 4.952}, "sites": [["Ca", "3c", 0, 0.5, 0.5], ["Cd", "1a", 0, 0, 0], ["N", "1b", 0.5, 0.5, 0.5]]}}, "notes_on_the_results": {"notes": ["The relaxed crystal is itself among the listed phases, one from Alexandria.", "In r²SCAN, a gap as narrow as this crystal's is often half the real one, or less."]}, "run_times": {"relaxation_and_ground_state": ["The learned potential PET-MAD, first guess at the structure, which DFT may not use (5 atoms): 10 s on 4 vCPUs (AMD EPYC).", "r²SCAN single point, 13 runs: from 3 s (5 atoms, 256 k-points, light settings) to 10 s (5 atoms, 686 k-points, spin-polarised) on 4 vCPUs (AMD EPYC), summing to 80 s.", "r²SCAN relaxation, 5 runs (5 atoms, 500 k-points, spin-polarised): from 7 s (2 steps) to 12 s (4 steps) on 4 vCPUs (AMD EPYC), summing to 45 s.", "r²SCAN single point with band energies, 2 runs (10 atoms, 6×6×6 k-mesh, spin-polarised): 10 s (bands at 9 k-points) and 13 s (bands at 30 k-points) on 4 vCPUs (AMD EPYC).", "Together these used 11 vCPU-minutes."]}}